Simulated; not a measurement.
{"formula": "NaBrO3", "space_group": "P2_13", "property": "relaxed structure and ground state", "method": {"name": "BEEF-vdW", "program": "VASP 6.6.1", "in_general": "The crystal is relaxed with density functional theory in VASP, a plane-wave PAW code, using BEEF-vdW, a nonlocal van der Waals functional that was trained on molecules, solids and surfaces, with spin. DFT starts from a learned potential's guess (PET-MAD or PET-OMat) where that lies near the starting structure, and from the starting structure too where the guess goes far. A few collinear magnetic orders are tried wherever a moment survives, and the relaxation keeps the starting symmetry unless such an order lowers it. All this is at 0 K, for perfectly ordered crystals, without zero-point energy, spin–orbit coupling or a Hubbard U. VASP gives the energies, forces and stresses, and our own optimiser moves the atoms and the cell, with the stress corrected for the finite cutoff."}, "values": {"volume_Å3_per_atom": 16.16, "density_g_per_cm3": 3.1, "formation_energy_eV_per_atom": -0.572, "band_gap_eV": 4.62, "least_direct_gap_eV": 4.62, "magnetic_order": "none"}, "structure": {"cell": {"a": 6.862}, "sites": [["Na", "4a", 0.0755, 0.0755, 0.0755], ["Br", "4a", 0.4081, 0.4081, 0.4081], ["O", "12b", 0.0036, 0.2108, 0.3987]], "relaxed_in": "BEEF-vdW", "starting_structure": "a measured one from the Crystallography Open Database", "before_relaxation": {"space_group": "P2_13", "cell": {"a": 6.707}, "sites": [["Na", "4a", 0.0775, 0.0775, 0.0775], ["Br", "4a", 0.4067, 0.4067, 0.4067], ["O", "12b", 0.0085, 0.2118, 0.4036]]}}, "measured": ["Measured at an unlisted temperature: a = 6.707 Å (Abrahams and Bernstein, Acta Crystallographica B 33, 3601, 1977; COD 2106225). The relaxed volume is 7.1% larger. In the measured cell, the relaxed fractional coordinates put every atom within 0.05 Å of its measured place."], "notes_on_the_results": {"notes": ["Relaxed NaBrO₃: space group P2_13, 20 atoms in the primitive cell, 16.16 Å³ per atom, 3.10 g/cm³", "Neighbours: Na has 6 O (3 at 2.45 and 3 at 2.57 Å) [NaO₆ octahedron, angles 83 to 105°]. Br has 3 O at 1.69 Å [BrO₃ trigonal pyramid]. O has 1 Br at 1.69 Å and 2 Na at 2.45 and 2.57 Å.", "Formation energy: −0.572 eV per atom, from bcc Na (space group Im-3m), solid Br₂ (space group Cmce) and O₂ molecules.", "Magnetism: no moments survive from a start with parallel spins.", "Band gap (BEEF-vdW): 4.62 eV, direct, at a point near k = (0.4, 0, 0). Here k is in the reciprocal axes of the conventional cell."]}, "run_times": {"this_calculation": ["VASP, BEEF-vdW single point, 2 runs (20 atoms): 47 s (3×3×3 k-mesh, spin-polarised, light settings) and 76 s (54 k-points) on 32 vCPUs (AMD EPYC).", "The learned potential PET-OMat, finite-difference Hessian to precondition DFT's relaxation (20 atoms): 10 s on 4 vCPUs (AMD EPYC).", "VASP, BEEF-vdW relaxation (20 atoms, 3×3×3 k-mesh, 3 steps): 88 s on 32 vCPUs (AMD EPYC).", "VASP, BEEF-vdW single point with band energies (20 atoms, 32 k-points, bands at 46 k-points): 1.7 min on 32 vCPUs (AMD EPYC).", "Together these used 2.8 vCPU-hours."]}}